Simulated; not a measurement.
{"series": "A film of a wurtzite-type crystal (0001), 8 cation planes thick, at the polar bulk's lattice, between C-ended TiC(111) electrodes", "what_changes": "the film", "about": "These values are gathered from the members' own records, and the series may have further members that aren't given here. A pair of members is compared in the methods that have both. The methods disagree on it if two put it in opposite orders, each by more than any stated margin, and it's otherwise too close to tell if one is within that margin. Signs are counted likewise. A percentage is null where the mean size is within the margin. Agreement between methods doesn't show that they're right.", "quantities": [{"quantity": "the electron barrier with the polarisation pointing away from the electrode, where HSE06 was also run in the whole stack, in eV", "methods_and_checks": ["Each is a shorted, periodic stack at 0 K, relaxed in r²SCAN+rVV10 in VASP from one domain, with interfaces that the learned potential PET-MAD proposed. The other methods are single points on that structure. The electrodes are strained onto the film, by amounts and in cells that can differ between members. An alloy is one ordered arrangement. A stack with an electrode of pure Fe, Co or Ni has collinear spin, and any other has no spin, even if it's magnetic. A barrier is the distance from the Fermi level to the film's band edge, extrapolated to its outermost cations along the straight line of the electrostatic potential at its middle's atoms, whose slope is the field. In a polar (001) fluorite that line is fitted with a tail from each face, which falls to 31% a plane, so its field is the one that the middle would have without the faces' distortions. The values with HSE06's edges are r²SCAN+rVV10's, moved by HSE06's shift of the edge in the film's bulk, so for one bulk their changes are r²SCAN+rVV10's own. These ideal interfaces miss our marks against measured ones, which are rough, oxidised and full of defects. Our 52 barriers with HSE06's edges are a mean of 0.6 eV (28%) off, counting three that we couldn't calculate as wholly wrong, and their changes between electrodes 0.47 eV (94%), with 71% of signs right. In GaN the Fermi level always came out too near the valence band, by up to 1.2 eV. In our own tests, HSE06 in the whole stack differed from its edges alone by a mean of 0.15 eV, and by up to 0.7 (25%). An electrode twice as thick moved two stacks' barriers by up to 0.07 eV (3%), and Quantum ESPRESSO matched VASP's PBEsol barriers to a mean of 0.01 eV (under 1%). Faces of nearly the same energy can have very different barriers, and the search can miss a lower one. Between HfO₂, Hf₀.₅Zr₀.₅O₂ and ZrO₂ on one electrode, beyond the usual shift between those films, 30% of the barriers differed by over 0.25 eV (14% of their mean), and the worst by 2.5 eV, which can reverse the change on switching. So such a difference may come from the face that was found, and not from the film or electrode."], "members": [{"member": "AlN", "note": "Its cell has 8 Å², with an electrode strained by up to 2%.", "HSE06's edges on r²SCAN+rVV10's line-up": 1.45, "HSE06 in the whole stack": 1.63}, {"member": "Al₀.₆₇Sc₀.₃₃N", "note": "Its cell has 28 Å², with an electrode strained by up to 7%. It has doubts on a distorted electrode and carriers that may spill into the film in r²SCAN+rVV10. ", "HSE06's edges on r²SCAN+rVV10's line-up": 3.22, "HSE06 in the whole stack": 3.48}], "agreement": {"margin": 0.05, "HSE06 in the whole stack against HSE06's edges on r²SCAN+rVV10's line-up": {"on_each_member's_sign": {"agree": 2, "disagree": 0}, "on_each_pair's_order": {"agree": 1, "disagree": 0}, "mean_difference": 0.22, "mean_absolute_difference_as_percent_of_the_mean_size": 9.4, "mean_absolute_difference_in_changes_between_members_as_percent_of_their_mean_size": 4.5}}}, {"quantity": "the electron barrier with the polarisation pointing towards the electrode, where HSE06 was also run in the whole stack, in eV", "methods_and_checks": ["Each is a shorted, periodic stack at 0 K, relaxed in r²SCAN+rVV10 in VASP from one domain, with interfaces that the learned potential PET-MAD proposed. The other methods are single points on that structure. The electrodes are strained onto the film, by amounts and in cells that can differ between members. An alloy is one ordered arrangement. A stack with an electrode of pure Fe, Co or Ni has collinear spin, and any other has no spin, even if it's magnetic. A barrier is the distance from the Fermi level to the film's band edge, extrapolated to its outermost cations along the straight line of the electrostatic potential at its middle's atoms, whose slope is the field. In a polar (001) fluorite that line is fitted with a tail from each face, which falls to 31% a plane, so its field is the one that the middle would have without the faces' distortions. The values with HSE06's edges are r²SCAN+rVV10's, moved by HSE06's shift of the edge in the film's bulk, so for one bulk their changes are r²SCAN+rVV10's own. These ideal interfaces miss our marks against measured ones, which are rough, oxidised and full of defects. Our 52 barriers with HSE06's edges are a mean of 0.6 eV (28%) off, counting three that we couldn't calculate as wholly wrong, and their changes between electrodes 0.47 eV (94%), with 71% of signs right. In GaN the Fermi level always came out too near the valence band, by up to 1.2 eV. In our own tests, HSE06 in the whole stack differed from its edges alone by a mean of 0.15 eV, and by up to 0.7 (25%). An electrode twice as thick moved two stacks' barriers by up to 0.07 eV (3%), and Quantum ESPRESSO matched VASP's PBEsol barriers to a mean of 0.01 eV (under 1%). Faces of nearly the same energy can have very different barriers, and the search can miss a lower one. Between HfO₂, Hf₀.₅Zr₀.₅O₂ and ZrO₂ on one electrode, beyond the usual shift between those films, 30% of the barriers differed by over 0.25 eV (14% of their mean), and the worst by 2.5 eV, which can reverse the change on switching. So such a difference may come from the face that was found, and not from the film or electrode."], "members": [{"member": "AlN", "note": "Its cell has 8 Å², with an electrode strained by up to 2%.", "HSE06's edges on r²SCAN+rVV10's line-up": 4.17, "HSE06 in the whole stack": 4.56}, {"member": "Al₀.₆₇Sc₀.₃₃N", "note": "Its cell has 28 Å², with an electrode strained by up to 7%. It has doubts on a distorted electrode and carriers that may spill into the film in r²SCAN+rVV10. ", "HSE06's edges on r²SCAN+rVV10's line-up": 1.71, "HSE06 in the whole stack": 1.72}], "agreement": {"margin": 0.05, "HSE06 in the whole stack against HSE06's edges on r²SCAN+rVV10's line-up": {"on_each_member's_sign": {"agree": 2, "disagree": 0}, "on_each_pair's_order": {"agree": 1, "disagree": 0}, "mean_difference": 0.2, "mean_absolute_difference_as_percent_of_the_mean_size": 6.8, "mean_absolute_difference_in_changes_between_members_as_percent_of_their_mean_size": 15.4}}}, {"quantity": "the electron barrier at the top electrode, with the polarisation pointing towards it, with HSE06's band edges, in eV", "methods_and_checks": ["Each is a shorted, periodic stack at 0 K, relaxed in r²SCAN+rVV10 in VASP from one domain, with interfaces that the learned potential PET-MAD proposed. The other methods are single points on that structure. The electrodes are strained onto the film, by amounts and in cells that can differ between members. An alloy is one ordered arrangement. A stack with an electrode of pure Fe, Co or Ni has collinear spin, and any other has no spin, even if it's magnetic. A barrier is the distance from the Fermi level to the film's band edge, extrapolated to its outermost cations along the straight line of the electrostatic potential at its middle's atoms, whose slope is the field. In a polar (001) fluorite that line is fitted with a tail from each face, which falls to 31% a plane, so its field is the one that the middle would have without the faces' distortions. The values with HSE06's edges are r²SCAN+rVV10's, moved by HSE06's shift of the edge in the film's bulk, so for one bulk their changes are r²SCAN+rVV10's own. These ideal interfaces miss our marks against measured ones, which are rough, oxidised and full of defects. Our 52 barriers with HSE06's edges are a mean of 0.6 eV (28%) off, counting three that we couldn't calculate as wholly wrong, and their changes between electrodes 0.47 eV (94%), with 71% of signs right. In GaN the Fermi level always came out too near the valence band, by up to 1.2 eV. In our own tests, HSE06 in the whole stack differed from its edges alone by a mean of 0.15 eV, and by up to 0.7 (25%). An electrode twice as thick moved two stacks' barriers by up to 0.07 eV (3%), and Quantum ESPRESSO matched VASP's PBEsol barriers to a mean of 0.01 eV (under 1%). Faces of nearly the same energy can have very different barriers, and the search can miss a lower one. Between HfO₂, Hf₀.₅Zr₀.₅O₂ and ZrO₂ on one electrode, beyond the usual shift between those films, 30% of the barriers differed by over 0.25 eV (14% of their mean), and the worst by 2.5 eV, which can reverse the change on switching. So such a difference may come from the face that was found, and not from the film or electrode."]}, {"quantity": "the electron barrier at the top electrode, with the polarisation pointing towards it, in eV", "methods_and_checks": ["Each is a shorted, periodic stack at 0 K, relaxed in r²SCAN+rVV10 in VASP from one domain, with interfaces that the learned potential PET-MAD proposed. The other methods are single points on that structure. The electrodes are strained onto the film, by amounts and in cells that can differ between members. An alloy is one ordered arrangement. A stack with an electrode of pure Fe, Co or Ni has collinear spin, and any other has no spin, even if it's magnetic. A barrier is the distance from the Fermi level to the film's band edge, extrapolated to its outermost cations along the straight line of the electrostatic potential at its middle's atoms, whose slope is the field. In a polar (001) fluorite that line is fitted with a tail from each face, which falls to 31% a plane, so its field is the one that the middle would have without the faces' distortions. These ideal interfaces miss our marks against measured ones, which are rough, oxidised and full of defects. Our 52 barriers with HSE06's edges are a mean of 0.6 eV (28%) off, counting three that we couldn't calculate as wholly wrong, and their changes between electrodes 0.47 eV (94%), with 71% of signs right. In GaN the Fermi level always came out too near the valence band, by up to 1.2 eV. In our own tests, HSE06 in the whole stack differed from its edges alone by a mean of 0.15 eV, and by up to 0.7 (25%). An electrode twice as thick moved two stacks' barriers by up to 0.07 eV (3%), and Quantum ESPRESSO matched VASP's PBEsol barriers to a mean of 0.01 eV (under 1%). Faces of nearly the same energy can have very different barriers, and the search can miss a lower one. Between HfO₂, Hf₀.₅Zr₀.₅O₂ and ZrO₂ on one electrode, beyond the usual shift between those films, 30% of the barriers differed by over 0.25 eV (14% of their mean), and the worst by 2.5 eV, which can reverse the change on switching. So such a difference may come from the face that was found, and not from the film or electrode."]}, {"quantity": "the electron barrier at the top electrode, with the polarisation pointing away from it, with HSE06's band edges, in eV", "methods_and_checks": ["Each is a shorted, periodic stack at 0 K, relaxed in r²SCAN+rVV10 in VASP from one domain, with interfaces that the learned potential PET-MAD proposed. The other methods are single points on that structure. The electrodes are strained onto the film, by amounts and in cells that can differ between members. An alloy is one ordered arrangement. A stack with an electrode of pure Fe, Co or Ni has collinear spin, and any other has no spin, even if it's magnetic. A barrier is the distance from the Fermi level to the film's band edge, extrapolated to its outermost cations along the straight line of the electrostatic potential at its middle's atoms, whose slope is the field. In a polar (001) fluorite that line is fitted with a tail from each face, which falls to 31% a plane, so its field is the one that the middle would have without the faces' distortions. The values with HSE06's edges are r²SCAN+rVV10's, moved by HSE06's shift of the edge in the film's bulk, so for one bulk their changes are r²SCAN+rVV10's own. These ideal interfaces miss our marks against measured ones, which are rough, oxidised and full of defects. Our 52 barriers with HSE06's edges are a mean of 0.6 eV (28%) off, counting three that we couldn't calculate as wholly wrong, and their changes between electrodes 0.47 eV (94%), with 71% of signs right. In GaN the Fermi level always came out too near the valence band, by up to 1.2 eV. In our own tests, HSE06 in the whole stack differed from its edges alone by a mean of 0.15 eV, and by up to 0.7 (25%). An electrode twice as thick moved two stacks' barriers by up to 0.07 eV (3%), and Quantum ESPRESSO matched VASP's PBEsol barriers to a mean of 0.01 eV (under 1%). Faces of nearly the same energy can have very different barriers, and the search can miss a lower one. Between HfO₂, Hf₀.₅Zr₀.₅O₂ and ZrO₂ on one electrode, beyond the usual shift between those films, 30% of the barriers differed by over 0.25 eV (14% of their mean), and the worst by 2.5 eV, which can reverse the change on switching. So such a difference may come from the face that was found, and not from the film or electrode."], "members": [{"member": "AlN", "note": "Its cell has 8 Å², with an electrode strained by up to 2%.", "HSE06's edges on r²SCAN+rVV10's line-up": 1.45}, {"member": "Al₀.₆₇Sc₀.₃₃N", "note": "Its cell has 28 Å², with an electrode strained by up to 7%. It has doubts on a distorted electrode and carriers that may spill into the film in r²SCAN+rVV10. ", "HSE06's edges on r²SCAN+rVV10's line-up": 3.22}, {"member": "GaN", "note": "Its cell has 9 Å², with an electrode strained by up to 4%. The film is reconstructed at the face that the polarisation points towards, which can move a barrier by several tenths of an eV. It has doubts on the k-mesh and carriers that may spill into the film in r²SCAN+rVV10. ", "HSE06's edges on r²SCAN+rVV10's line-up": 0.66}, {"member": "Ga₀.₆₇Sc₀.₃₃N", "note": "Its cell has 28 Å², with an electrode strained by up to 6%. It has doubts on a distorted electrode. ", "HSE06's edges on r²SCAN+rVV10's line-up": 1.78}, {"member": "ZnO", "note": "Its cell has 9 Å², with an electrode strained by up to 6%. It has doubts on a distorted electrode, the k-mesh and carriers that may spill into the film in r²SCAN+rVV10."}, {"member": "Zn₀.₆₇Mg₀.₃₃O", "note": "Its cell has 27 Å², with an electrode strained by up to 6%. The film is reconstructed at both faces, which can move a barrier by several tenths of an eV. It has doubts on a distorted electrode, the k-mesh and a band edge that may pin a lower method. ", "HSE06's edges on r²SCAN+rVV10's line-up": 1.88}]}, {"quantity": "the electron barrier at the top electrode, with the polarisation pointing away from it, in eV", "methods_and_checks": ["Each is a shorted, periodic stack at 0 K, relaxed in r²SCAN+rVV10 in VASP from one domain, with interfaces that the learned potential PET-MAD proposed. The other methods are single points on that structure. The electrodes are strained onto the film, by amounts and in cells that can differ between members. An alloy is one ordered arrangement. A stack with an electrode of pure Fe, Co or Ni has collinear spin, and any other has no spin, even if it's magnetic. A barrier is the distance from the Fermi level to the film's band edge, extrapolated to its outermost cations along the straight line of the electrostatic potential at its middle's atoms, whose slope is the field. In a polar (001) fluorite that line is fitted with a tail from each face, which falls to 31% a plane, so its field is the one that the middle would have without the faces' distortions. These ideal interfaces miss our marks against measured ones, which are rough, oxidised and full of defects. Our 52 barriers with HSE06's edges are a mean of 0.6 eV (28%) off, counting three that we couldn't calculate as wholly wrong, and their changes between electrodes 0.47 eV (94%), with 71% of signs right. In GaN the Fermi level always came out too near the valence band, by up to 1.2 eV. In our own tests, HSE06 in the whole stack differed from its edges alone by a mean of 0.15 eV, and by up to 0.7 (25%). An electrode twice as thick moved two stacks' barriers by up to 0.07 eV (3%), and Quantum ESPRESSO matched VASP's PBEsol barriers to a mean of 0.01 eV (under 1%). Faces of nearly the same energy can have very different barriers, and the search can miss a lower one. Between HfO₂, Hf₀.₅Zr₀.₅O₂ and ZrO₂ on one electrode, beyond the usual shift between those films, 30% of the barriers differed by over 0.25 eV (14% of their mean), and the worst by 2.5 eV, which can reverse the change on switching. So such a difference may come from the face that was found, and not from the film or electrode."], "members": [{"member": "AlN", "note": "Its cell has 8 Å², with an electrode strained by up to 2%.", "r²SCAN+rVV10": 1.36, "PBEsol": 1.04, "LDA": 1.15, "RPBE": 1.08, "TASK": 2.01}, {"member": "Al₀.₆₇Sc₀.₃₃N", "note": "Its cell has 28 Å², with an electrode strained by up to 7%. It has doubts on a distorted electrode and carriers that may spill into the film in r²SCAN+rVV10. ", "r²SCAN+rVV10": 2.88, "PBEsol": 2.47, "LDA": 2.44, "RPBE": 2.61, "TASK": 3.44}, {"member": "GaN", "note": "Its cell has 9 Å², with an electrode strained by up to 4%. The film is reconstructed at the face that the polarisation points towards, which can move a barrier by several tenths of an eV. It has doubts on the k-mesh and carriers that may spill into the film in r²SCAN+rVV10. ", "r²SCAN+rVV10": 0.28, "PBEsol": 0.1, "LDA": 0.16, "RPBE": 0.15}, {"member": "Ga₀.₆₇Sc₀.₃₃N", "note": "Its cell has 28 Å², with an electrode strained by up to 6%. It has doubts on a distorted electrode. ", "r²SCAN+rVV10": 1.45, "PBEsol": 1.23, "LDA": 1.3, "RPBE": 1.32}, {"member": "ZnO", "note": "Its cell has 9 Å², with an electrode strained by up to 6%. It has doubts on a distorted electrode, the k-mesh and carriers that may spill into the film in r²SCAN+rVV10.", "r²SCAN+rVV10": -1.2, "PBEsol": -1.32, "LDA": -1.29, "RPBE": -1.24}, {"member": "Zn₀.₆₇Mg₀.₃₃O", "note": "Its cell has 27 Å², with an electrode strained by up to 6%. The film is reconstructed at both faces, which can move a barrier by several tenths of an eV. It has doubts on a distorted electrode, the k-mesh and a band edge that may pin a lower method. ", "r²SCAN+rVV10": 1.49, "PBEsol": 1.13, "LDA": 1.14, "RPBE": 1.36}], "agreement": {"margin": 0.05, "all methods": {"on_each_member's_sign": {"agree": 6, "disagree": 0}, "on_each_pair's_order": {"agree": 13, "disagree": 0, "too_close_to_tell": 2}}, "PBEsol against r²SCAN+rVV10": {"on_each_member's_sign": {"agree": 6, "disagree": 0}, "on_each_pair's_order": {"agree": 14, "disagree": 0, "too_close_to_tell": 1}, "mean_difference": -0.268, "mean_absolute_difference_as_percent_of_the_mean_size": 18.6, "mean_absolute_difference_in_changes_between_members_as_percent_of_their_mean_size": 8.7}, "LDA against r²SCAN+rVV10": {"on_each_member's_sign": {"agree": 6, "disagree": 0}, "on_each_pair's_order": {"agree": 13, "disagree": 0, "too_close_to_tell": 2}, "mean_difference": -0.227, "mean_absolute_difference_as_percent_of_the_mean_size": 15.7, "mean_absolute_difference_in_changes_between_members_as_percent_of_their_mean_size": 10.4}, "RPBE against r²SCAN+rVV10": {"on_each_member's_sign": {"agree": 6, "disagree": 0}, "on_each_pair's_order": {"agree": 14, "disagree": 0, "too_close_to_tell": 1}, "mean_difference": -0.163, "mean_absolute_difference_as_percent_of_the_mean_size": 11.3, "mean_absolute_difference_in_changes_between_members_as_percent_of_their_mean_size": 6.7}, "TASK against r²SCAN+rVV10": {"on_each_member's_sign": {"agree": 2, "disagree": 0}, "on_each_pair's_order": {"agree": 1, "disagree": 0}, "mean_difference": 0.605, "mean_absolute_difference_as_percent_of_the_mean_size": 28.5, "mean_absolute_difference_in_changes_between_members_as_percent_of_their_mean_size": 5.9}}}, {"quantity": "the upward polarisation in the film's middle, as a share of the bulk's at the same strain, after relaxing from the upward state", "methods_and_checks": ["Each is a shorted, periodic stack at 0 K, relaxed in r²SCAN+rVV10 in VASP from one domain, with interfaces that the learned potential PET-MAD proposed. The other methods are single points on that structure. The electrodes are strained onto the film, by amounts and in cells that can differ between members. An alloy is one ordered arrangement. A stack with an electrode of pure Fe, Co or Ni has collinear spin, and any other has no spin, even if it's magnetic. The barriers' changes on switching also miss our mark. Eight are a mean of 0.7 eV (130%) from measured ones, which is worse than guessing no change. SrRuO₃'s screening length on BaTiO₃ is 2.1 and 3.4 times two measured ones. An electrode twice as thick moved two stacks' changes by 0.05 eV (14 and 10%). Faces of nearly the same energy can have very different barriers, and the search can miss a lower one. Between HfO₂, Hf₀.₅Zr₀.₅O₂ and ZrO₂ on one electrode, beyond the usual shift between those films, 30% of the barriers differed by over 0.25 eV (14% of their mean), and the worst by 2.5 eV, which can reverse the change on switching. So such a difference may come from the face that was found, and not from the film or electrode."], "members": [{"member": "AlN", "note": "Its cell has 8 Å², with an electrode strained by up to 2%.", "r²SCAN+rVV10": 1.05}, {"member": "Al₀.₆₇Sc₀.₃₃N", "note": "Its cell has 28 Å², with an electrode strained by up to 7%. It has doubts on a distorted electrode and carriers that may spill into the film in r²SCAN+rVV10. ", "r²SCAN+rVV10": 0.91}, {"member": "GaN", "note": "Its cell has 9 Å², with an electrode strained by up to 4%. The film is reconstructed at the face that the polarisation points towards, which can move a barrier by several tenths of an eV. It has doubts on the k-mesh and carriers that may spill into the film in r²SCAN+rVV10. ", "r²SCAN+rVV10": 1.03}, {"member": "Ga₀.₆₇Sc₀.₃₃N", "note": "Its cell has 28 Å², with an electrode strained by up to 6%. It has doubts on a distorted electrode. ", "r²SCAN+rVV10": 1.01}, {"member": "ZnO", "note": "Its cell has 9 Å², with an electrode strained by up to 6%. It has doubts on a distorted electrode, the k-mesh and carriers that may spill into the film in r²SCAN+rVV10.", "r²SCAN+rVV10": 1.03}, {"member": "Zn₀.₆₇Mg₀.₃₃O", "note": "Its cell has 27 Å², with an electrode strained by up to 6%. The film is reconstructed at both faces, which can move a barrier by several tenths of an eV. It has doubts on a distorted electrode, the k-mesh and a band edge that may pin a lower method. ", "r²SCAN+rVV10": 0.95}]}, {"quantity": "the top electrode's electron barrier with the polarisation pointing away from it, less that with it pointing towards it, in eV", "methods_and_checks": ["Each is a shorted, periodic stack at 0 K, relaxed in r²SCAN+rVV10 in VASP from one domain, with interfaces that the learned potential PET-MAD proposed. The other methods are single points on that structure. The electrodes are strained onto the film, by amounts and in cells that can differ between members. An alloy is one ordered arrangement. A stack with an electrode of pure Fe, Co or Ni has collinear spin, and any other has no spin, even if it's magnetic. A barrier is the distance from the Fermi level to the film's band edge, extrapolated to its outermost cations along the straight line of the electrostatic potential at its middle's atoms, whose slope is the field. In a polar (001) fluorite that line is fitted with a tail from each face, which falls to 31% a plane, so its field is the one that the middle would have without the faces' distortions. A cubic electrode on a perovskite starts from one registry in both polarities, and otherwise each polarity has its own lowest interfaces. A change in their bonding can outweigh the imperfect screening, and reverse the sign. The barriers' changes on switching also miss our mark. Eight are a mean of 0.7 eV (130%) from measured ones, which is worse than guessing no change. SrRuO₃'s screening length on BaTiO₃ is 2.1 and 3.4 times two measured ones. An electrode twice as thick moved two stacks' changes by 0.05 eV (14 and 10%). Faces of nearly the same energy can have very different barriers, and the search can miss a lower one. Between HfO₂, Hf₀.₅Zr₀.₅O₂ and ZrO₂ on one electrode, beyond the usual shift between those films, 30% of the barriers differed by over 0.25 eV (14% of their mean), and the worst by 2.5 eV, which can reverse the change on switching. So such a difference may come from the face that was found, and not from the film or electrode."]}, {"quantity": "the top electrode's effective screening length, in Å", "methods_and_checks": ["Each is a shorted, periodic stack at 0 K, relaxed in r²SCAN+rVV10 in VASP from one domain, with interfaces that the learned potential PET-MAD proposed. The other methods are single points on that structure. The electrodes are strained onto the film, by amounts and in cells that can differ between members. An alloy is one ordered arrangement. A stack with an electrode of pure Fe, Co or Ni has collinear spin, and any other has no spin, even if it's magnetic. A barrier is the distance from the Fermi level to the film's band edge, extrapolated to its outermost cations along the straight line of the electrostatic potential at its middle's atoms, whose slope is the field. In a polar (001) fluorite that line is fitted with a tail from each face, which falls to 31% a plane, so its field is the one that the middle would have without the faces' distortions. The effective screening length is ε₀ times the barrier's change on switching, over the displacement field's. A cubic electrode on a perovskite starts from one registry in both polarities, and otherwise each polarity has its own lowest interfaces. A change in their bonding can outweigh the imperfect screening, and reverse the sign. The barriers' changes on switching also miss our mark. Eight are a mean of 0.7 eV (130%) from measured ones, which is worse than guessing no change. SrRuO₃'s screening length on BaTiO₃ is 2.1 and 3.4 times two measured ones. An electrode twice as thick moved two stacks' changes by 0.05 eV (14 and 10%). Faces of nearly the same energy can have very different barriers, and the search can miss a lower one. Between HfO₂, Hf₀.₅Zr₀.₅O₂ and ZrO₂ on one electrode, beyond the usual shift between those films, 30% of the barriers differed by over 0.25 eV (14% of their mean), and the worst by 2.5 eV, which can reverse the change on switching. So such a difference may come from the face that was found, and not from the film or electrode."]}, {"quantity": "the field along the polarisation, in MV/cm", "methods_and_checks": ["Each is a shorted, periodic stack at 0 K, relaxed in r²SCAN+rVV10 in VASP from one domain, with interfaces that the learned potential PET-MAD proposed. The other methods are single points on that structure. The electrodes are strained onto the film, by amounts and in cells that can differ between members. An alloy is one ordered arrangement. A stack with an electrode of pure Fe, Co or Ni has collinear spin, and any other has no spin, even if it's magnetic. A barrier is the distance from the Fermi level to the film's band edge, extrapolated to its outermost cations along the straight line of the electrostatic potential at its middle's atoms, whose slope is the field. In a polar (001) fluorite that line is fitted with a tail from each face, which falls to 31% a plane, so its field is the one that the middle would have without the faces' distortions. A cubic electrode on a perovskite starts from one registry in both polarities, and otherwise each polarity has its own lowest interfaces. A change in their bonding can outweigh the imperfect screening, and reverse the sign. The barriers' changes on switching also miss our mark. Eight are a mean of 0.7 eV (130%) from measured ones, which is worse than guessing no change. SrRuO₃'s screening length on BaTiO₃ is 2.1 and 3.4 times two measured ones. An electrode twice as thick moved two stacks' changes by 0.05 eV (14 and 10%). Faces of nearly the same energy can have very different barriers, and the search can miss a lower one. Between HfO₂, Hf₀.₅Zr₀.₅O₂ and ZrO₂ on one electrode, beyond the usual shift between those films, 30% of the barriers differed by over 0.25 eV (14% of their mean), and the worst by 2.5 eV, which can reverse the change on switching. So such a difference may come from the face that was found, and not from the film or electrode."]}]}